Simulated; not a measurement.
{"formula": "Sr(SH)2", "space_group": "P-3m1", "property": "refractive index and optical absorption", "method": {"name": "r²SCAN+rVV10 by independent particles, moved to HSE06's gap, without excitons, local fields, phonons or spin–orbit coupling", "program": "dft", "known_error": "In our tests on 54 crystals with direct gaps over 1.2 eV, it missed the refractive index measured below the gap by 3% on average, while Abbe numbers were about a quarter too high, and absorption near the edge was often only half the measured."}, "notes": ["Local fields would lower the index and the absorption most for light polarised perpendicular to its layers. In our tests on four layered semiconductors, that index less the one within the layers was 0.2 to 0.6 too high, so a large birefringence may be half the real one, and a small one many times too small or of the wrong sign.", "The remaining notes are on the crystal's structure and ground state.", "The gap in r²SCAN+rVV10 is typically 20 to 30% too narrow, by our tests."], "values": {"refractive_index_at_long_wavelengths": 1.81, "electronic_permittivity": 3.28, "refractive_index_at_589_nm": 1.86, "refractive_index_at_589_nm_by_polarisation": {"across c": 1.87, "along c": 1.84}, "birefringence_at_long_wavelengths": 0.019, "birefringence_at_589_nm": 0.031, "abbe_number": 26, "onset_of_direct_absorption_at_1_per_μm_eV": 4.84, "onset_above_band_gap_eV": 0.28, "onset_of_direct_absorption_at_10_per_μm_eV": 5.06, "direct_absorption_at_589_nm_per_μm": 0, "efficiency_of_an_ideal_solar_cell_0.5_μm_thick_by_direct_absorption_percent": 0.0}, "structure": {"cell": {"a": 4.621, "c": 5.838}, "sites": [["Sr", "1a", 0, 0, 0], ["H", "2d", "1/3", "2/3", 0.4661], ["S", "2d", "1/3", "2/3", 0.236]], "relaxed_in": "r²SCAN+rVV10", "starting_structure": "a calculated one, made by putting other elements into a structure from the Materials Project or the Crystallography Open Database and relaxing it with the learned potential PET-OMat"}, "ground_state": {"method": "r²SCAN+rVV10", "program": "dft", "energy_above_hull_meV_per_atom": 41, "magnetic_order": "none"}, "notes_on_the_results": {"notes": ["Every transition is moved up by 0.65 eV, which makes the least direct gap 4.83 eV, as in HSE06. The band gap in HSE06 is 4.56 eV, and without phonons nothing is absorbed between the two.", "The transition across r²SCAN+rVV10's least direct gap, at Γ, is allowed: its Kane energy 2|p|²/m is 5.94 eV, as a mean over polarisations (8.9 across c and 0.00 along c). That is summed over the 2 transitions within about 0.03 eV of the lowest.", "Some polarisation reaches 1 per μm at 4.83 eV, and at 5.04 eV all of them do, a spread of 0.21 eV. By axis, it is first reached at 4.83 eV across c and 5.04 eV along c.", "Up to 12 eV, the mean ε₂, smoothed by 0.1 eV, has peaks of 4.3 at 6.1 eV, 4.0 at 7.0 eV, 3.8 at 8.5 eV and 5.7 at 9.8 eV.", "The onsets share the error of HSE06's gap. In our tests on crystals other than halides to which it gave 4 to 6 eV, HSE06 missed 14 measured band gaps by 0.4 eV on average, nearly always too narrow, and 28 edges of absorption by as much, either way."]}, "run_times": {"this_property": ["HSE06 single point with band energies (5 atoms, 4×4×4 k-mesh, bands at 1 k-point): 10 s on 16 vCPUs (Intel Xeon).", "r²SCAN+rVV10 single point with independent-particle optics (5 atoms, 144 k-points, 39 bands, k·p interpolation between the k-points): 36 s on 4 vCPUs (Intel Xeon).", "r²SCAN+rVV10 single point with independent-particle optics (5 atoms, 144 k-points, 1 k-point for the optics, 17 empty bands): 10 s on 4 vCPUs (Intel Xeon).", "Together these used 5.7 vCPU-minutes."]}}